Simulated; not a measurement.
{"material": "amorphous SiO₂/largely crystalline HfO₂ with an oxide layer of 75% Al and 25% W", "family": "dipole layers between amorphous silica and largely crystalline hafnia", "design": {"dopant": "W", "codopant": "Al", "share": 75}, "added_cations_1e14_per_cm2": {"Al": 5.44, "W": 1.81}, "method": "Learned potentials made this structure. NEP89 quenched the two films, and PET-MAD relaxed them, and then, with every mass set to 25 u, melted the middle of the stack at 5000 K, held it at 3200 K for 4.5 ps, cooled it to 1400 K in 9 ps and then to 100 K, and relaxed it. r²SCAN at 500 eV (PAW, Γ point, dipole correction) then relaxed it for up to 12 steps, towards 0.12 eV/Å. Atoms tagged 0 stayed where the potentials put them, and those tagged 2 moved as one body. The undoped stacks' and crystalline oxides' values were calculated beforehand in the DFT code, with the same PAW files. A threshold shift is the vacuum step of a blank, which is the same stack with a layer of HfO₂, less this stack's.", "check_against_measurements": "This method missed its check: for six elements, differences between mean shifts were 0.32 V off, where 0.25 was allowed and predicting no change gives 0.44. That supports a large change's direction, and not its size. The other quantities are unchecked. Measured with Al alone, in other stacks: +40 mV for each 10¹⁴/cm² (Suarez-Segovia et al., IEEE Electron Device Letters), and +0.12 V for 0.56 nm of its oxide (Zheng et al., IEEE Transactions on Electron Devices, 2022). No measured shift was compared for W.", "limits": "There is no silicon channel, gate metal or fixed charge, and the layer was put at the interface by hand. The potentials have no explicit long-range electrostatics. PET-MAD's energies favour large dipoles more than r²SCAN's do, so it probably exaggerates differences between layers. The slab's free faces can set its gap. The melt's height is fixed by an assumed volume for each oxide, which the added thickness mostly repeats.", "note": "This is one small glass. Its step scatters from glass to glass by 0.6 to 1.2 V, depending on the layer, so only the mean of many is a prediction. A state's shares are as the DFT code divides it among the atoms, and another division would give other shares.", "zero_of_the_shifts": "The blank only adds HfO₂ to HfO₂, which should shift nothing, yet its vacuum step lies 0.26 ± 0.05 V from that of the stack with no layer, for an unknown cause. So the zero of these shifts is unsure by about that much, and those from the blank were mostly more negative than the measured ones.", "threshold_shift_of_all_cells_V": {"mean": 0.065, "standard_error": 0.077, "cells": 125, "mean_from_the_stack_with_no_layer": 0.329}, "r2SCAN": {"vacuum_step_hafnia_less_silica_eV": -2.372, "slab_gap_eV": 3.525, "highest_filled_state_shares": {"O": 0.96, "Si": 0.0, "Hf": 0.04, "Al": 0.0, "W": 0.0}, "lowest_empty_state_shares": {"O": 0.37, "Si": 0.02, "Hf": 0.02, "Al": 0.02, "W": 0.58}, "threshold_shift_V": 0.746, "largest_force_left_eV_per_angstrom": 0.417, "dopants": {"Al": {"effective_coordination_number": 4.11, "oxygen_bond_angstrom": 1.783, "share_of_its_oxygens_on_Si": 0.24, "share_of_its_oxygens_on_Hf": 0.62}, "W": {"effective_coordination_number": 3.98, "oxygen_bond_angstrom": 1.79, "share_of_its_oxygens_on_Si": 0.22, "share_of_its_oxygens_on_Hf": 0.33}}, "Si_O_Si_bridges": 43, "oxygens_on_one_Si": 10, "O_O_bonds": 0}, "structure_from_the_learned_potentials": {"cell_angstrom": [10.5, 10.5, 29.0], "elements": "O O O Si O Si Si Si O O O O O O Si O Si Si O O O O O O Si O Si O O Si Si Si O Si O O O Si Si O O O O O O O O Si O O O Si O Si O O O O O O Si O Si O Si O Si O Si O Si O O O O O O O Hf O O O O O O Hf Hf Hf O Hf O Hf O O Hf O O O O O O O O O O Hf O O Hf O O O O Hf O Hf Hf O O O O Hf O Hf O O Hf O O O Hf Hf O O Hf Hf Hf Hf O Hf Hf O O Hf Al O O O O O O Al O Al O O O O O Al O Al Al O O W W", "tags": "10100011111111100111100011000101010111110011101110101110000000100111000011211211212212221111122212121121122211221111222221211221111121222221222111111111111111111111111", "positions_angstrom": [[5.265, 7.674, 11.5], [4.009, 0.845, 5.716], [1.423, 0.683, 11.35], [4.506, 9.771, 5.831], [3.148, 3.468, 6.184], [2.521, 4.906, 6.78], [3.455, 4.833, 9.749], [9.21, 2.937, 9.22], [5.597, 10.18, 12.259], [10.065, 5.582, 10.765], [9.856, 1.711, 12.191], [9.449, 8.109, 10.14], [2.229, 5.522, 10.6], [6.4, 0.562, 15.31], [6.156, 0.329, 10.907], [4.399, 2.02, 8.076], [7.486, 9.611, 6.023], [4.057, 1.83, 9.637], [3.16, 9.246, 11.825], [3.255, 0.407, 9.744], [4.276, 5.414, 17.783], [7.993, 0.663, 5.881], [10.472, 0.589, 6.266], [8.596, 8.468, 5.608], [4.627, 8.885, 12.408], [6.833, 4.253, 13.048], [9.773, 7.464, 6.164], [3.448, 8.718, 5.12], [9.188, 4.302, 8.294], [2.295, 9.973, 10.688], [3.411, 1.947, 6.779], [7.81, 1.082, 14.718], [0.634, 7.739, 5.275], [0.611, 2.071, 11.244], [2.069, 1.305, 7.437], [8.186, 0.434, 19.941], [0.821, 5.707, 13.04], [8.942, 6.799, 10.984], [3.319, 4.107, 17.696], [8.274, 2.996, 10.572], [2.666, 6.396, 6.072], [0.243, 10.16, 8.661], [7.42, 6.433, 10.504], [3.33, 3.227, 10.046], [1.13, 3.5, 11.787], [9.349, 5.873, 6.091], [5.866, 9.814, 9.722], [0.942, 5.08, 11.499], [1.51, 8.676, 10.001], [8.902, 1.745, 8.16], [5.385, 1.714, 10.555], [9.834, 4.478, 6.805], [4.891, 5.413, 10.234], [8.317, 1.848, 11.791], [0.19, 2.481, 9.727], [1.863, 9.152, 6.96], [10.144, 7.732, 7.741], [6.03, 9.548, 5.25], [9.42, 3.087, 6.0], [0.948, 4.583, 6.954], [9.185, 1.55, 6.559], [3.348, 5.159, 8.137], [5.826, 6.746, 10.28], [7.209, 9.273, 7.585], [2.166, 7.961, 5.846], [10.37, 7.569, 15.122], [0.089, 8.598, 9.113], [7.738, 0.555, 11.009], [1.078, 0.036, 7.322], [4.611, 9.432, 7.429], [5.838, 8.989, 8.383], [5.655, 7.423, 8.772], [0.41, 4.398, 20.234], [6.055, 4.185, 15.897], [1.61, 4.33, 23.828], [2.78, 6.411, 14.761], [5.345, 3.977, 20.098], [4.049, 0.821, 23.878], [9.668, 9.693, 19.372], [7.767, 4.437, 19.789], [1.646, 2.583, 21.871], [3.318, 7.962, 16.665], [1.609, 0.83, 23.824], [6.862, 7.824, 23.828], [0.301, 0.659, 20.261], [5.487, 4.324, 22.354], [0.239, 4.327, 22.352], [8.155, 6.073, 23.452], [8.195, 8.417, 19.774], [7.819, 2.436, 19.938], [2.794, 1.038, 19.915], [0.952, 6.277, 19.506], [6.664, 9.816, 17.816], [4.052, 4.323, 23.878], [5.487, 0.822, 22.355], [9.3, 0.826, 23.88], [8.491, 8.111, 16.61], [1.648, 9.575, 21.87], [0.414, 8.085, 20.249], [9.303, 4.325, 23.878], [4.368, 9.387, 19.055], [6.538, 6.35, 18.304], [9.618, 2.578, 22.062], [8.562, 10.06, 14.775], [1.324, 1.867, 17.637], [8.153, 9.573, 23.454], [9.623, 9.578, 22.064], [4.37, 2.573, 22.065], [6.828, 9.234, 16.025], [2.62, 3.792, 19.141], [6.897, 6.076, 21.869], [9.621, 6.075, 22.059], [9.682, 10.267, 17.444], [6.252, 4.37, 17.969], [2.826, 7.323, 19.408], [0.964, 2.478, 19.49], [8.152, 2.575, 23.455], [4.372, 9.572, 22.062], [6.898, 9.569, 21.871], [6.862, 4.327, 23.825], [1.611, 7.824, 23.822], [6.467, 9.65, 19.722], [1.648, 6.072, 21.866], [9.394, 6.282, 16.766], [8.32, 4.565, 17.114], [4.372, 6.073, 22.062], [0.236, 0.828, 22.355], [4.452, 2.915, 17.709], [5.251, 6.218, 14.146], [5.775, 7.719, 20.23], [2.569, 9.446, 19.893], [4.276, 2.348, 19.661], [9.303, 7.823, 23.874], [8.201, 6.047, 14.817], [0.239, 7.824, 22.35], [5.49, 7.822, 22.355], [2.903, 6.072, 23.45], [2.902, 2.574, 23.453], [4.052, 7.822, 23.878], [7.675, 6.444, 19.91], [2.903, 9.571, 23.452], [6.895, 2.573, 21.872], [6.859, 0.824, 23.825], [4.612, 7.444, 18.254], [0.856, 0.315, 17.151], [7.608, 1.771, 13.255], [9.529, 2.549, 18.748], [2.248, 4.313, 16.538], [5.613, 7.688, 16.316], [4.512, 8.68, 13.985], [5.681, 1.028, 20.252], [9.742, 9.157, 15.709], [1.491, 9.492, 18.232], [9.818, 6.434, 13.884], [8.683, 2.045, 15.684], [9.459, 6.323, 18.858], [1.003, 9.669, 15.81], [0.881, 6.777, 17.46], [8.979, 7.121, 12.544], [1.637, 8.243, 16.768], [7.058, 2.468, 18.108], [8.631, 2.827, 17.206], [4.249, 7.429, 15.139], [10.46, 5.049, 15.27], [2.477, 3.653, 13.959], [1.784, 4.94, 14.819], [6.617, 5.15, 14.477]]}, "structure_after_r2SCAN": {"cell_angstrom": [10.5, 10.5, 29.0], "elements": "O O O Si O Si Si Si O O O O O O Si O Si Si O O O O O O Si O Si O O Si Si Si O Si O O O Si Si O O O O O O O O Si O O O Si O Si O O O O O O Si O Si O Si O Si O Si O Si O O O O O O O Hf O O O O O O Hf Hf Hf O Hf O Hf O O Hf O O O O O O O O O O Hf O O Hf O O O O Hf O Hf Hf O O O O Hf O Hf O O Hf O O O Hf Hf O O Hf Hf Hf Hf O Hf Hf O O Hf Al O O O O O O Al O Al O O O O O Al O Al Al O O W W", "tags": "10100011111111100111100011000101010111110011101110101110000000100111000011211211212212221111122212121121122211221111222221211221111121222221222111111111111111111111111", "positions_angstrom": [[5.389, 7.675, 11.495], [4.009, 0.845, 5.716], [1.448, 0.645, 11.322], [4.506, 9.771, 5.831], [3.148, 3.468, 6.184], [2.521, 4.906, 6.78], [3.489, 4.828, 9.738], [9.227, 2.937, 9.215], [5.624, 10.224, 12.215], [10.115, 5.511, 10.723], [9.903, 1.697, 12.187], [9.518, 8.06, 10.158], [2.275, 5.514, 10.599], [6.603, 0.683, 15.479], [6.2, 0.366, 10.876], [4.399, 2.02, 8.076], [7.486, 9.611, 6.023], [4.085, 1.842, 9.632], [3.228, 9.189, 11.716], [3.293, 0.42, 9.731], [4.4, 5.838, 17.769], [7.993, 0.663, 5.881], [10.472, 0.589, 6.266], [8.596, 8.468, 5.608], [4.691, 8.905, 12.338], [6.943, 4.377, 13.118], [9.773, 7.464, 6.164], [3.448, 8.718, 5.12], [9.188, 4.302, 8.294], [2.335, 9.954, 10.632], [3.411, 1.947, 6.779], [7.944, 1.266, 14.769], [0.634, 7.739, 5.275], [0.653, 2.048, 11.229], [2.069, 1.305, 7.437], [8.201, 0.804, 19.986], [0.866, 5.712, 12.998], [8.969, 6.714, 10.912], [3.439, 4.536, 17.688], [8.315, 3.014, 10.587], [2.666, 6.396, 6.072], [0.243, 10.16, 8.661], [7.463, 6.366, 10.384], [3.352, 3.229, 10.053], [1.183, 3.468, 11.808], [9.349, 5.873, 6.091], [5.909, 9.83, 9.711], [0.993, 5.041, 11.471], [1.559, 8.663, 9.93], [8.902, 1.745, 8.16], [5.438, 1.747, 10.513], [9.834, 4.478, 6.805], [4.923, 5.403, 10.226], [8.362, 1.885, 11.813], [0.211, 2.488, 9.726], [1.863, 9.152, 6.96], [10.144, 7.732, 7.741], [6.03, 9.548, 5.25], [9.42, 3.087, 6.0], [0.948, 4.583, 6.954], [9.185, 1.55, 6.559], [3.348, 5.159, 8.137], [5.872, 6.727, 10.252], [7.209, 9.273, 7.585], [2.166, 7.961, 5.846], [10.469, 7.669, 14.818], [0.113, 8.589, 9.097], [7.776, 0.585, 11.055], [1.078, 0.036, 7.322], [4.611, 9.432, 7.429], [5.838, 8.989, 8.383], [5.655, 7.423, 8.772], [0.524, 4.798, 20.281], [6.176, 4.423, 15.943], [1.673, 4.734, 23.881], [2.804, 6.687, 14.805], [5.425, 4.363, 20.15], [4.112, 1.225, 23.931], [9.739, 10.084, 19.507], [7.858, 4.821, 19.838], [1.708, 2.987, 21.924], [3.52, 8.387, 16.647], [1.672, 1.234, 23.877], [6.925, 8.228, 23.882], [0.364, 1.079, 20.338], [5.55, 4.728, 22.408], [0.302, 4.73, 22.405], [8.218, 6.477, 23.505], [8.288, 8.786, 19.886], [7.888, 2.829, 20.002], [2.832, 1.47, 19.925], [1.058, 6.663, 19.514], [6.466, 9.476, 17.898], [4.115, 4.727, 23.932], [5.55, 1.226, 22.409], [9.363, 1.23, 23.933], [8.771, 8.388, 16.526], [1.71, 9.978, 21.923], [0.52, 8.456, 20.306], [9.366, 4.729, 23.931], [4.426, 9.822, 19.176], [6.663, 6.718, 18.352], [9.681, 2.981, 22.115], [8.739, 10.292, 14.687], [1.306, 2.168, 17.632], [8.216, 9.976, 23.507], [9.686, 9.982, 22.118], [4.433, 2.976, 22.118], [7.027, 9.32, 16.053], [2.691, 4.198, 19.105], [6.96, 6.479, 21.922], [9.684, 6.479, 22.112], [9.643, 10.714, 17.674], [6.357, 4.74, 17.993], [2.922, 7.761, 19.366], [1.053, 2.848, 19.467], [8.215, 2.978, 23.508], [4.435, 9.976, 22.115], [6.961, 9.973, 21.924], [6.924, 4.731, 23.878], [1.674, 8.227, 23.875], [6.527, 10.019, 19.804], [1.711, 6.475, 21.919], [9.562, 6.499, 16.738], [8.441, 4.845, 17.162], [4.435, 6.476, 22.115], [0.299, 1.232, 22.408], [4.567, 3.334, 17.748], [5.225, 6.316, 14.076], [5.854, 8.106, 20.308], [2.633, 9.835, 19.941], [4.342, 2.75, 19.684], [9.366, 8.227, 23.928], [8.243, 6.255, 14.875], [0.302, 8.228, 22.403], [5.553, 8.226, 22.408], [2.966, 6.476, 23.504], [2.965, 2.978, 23.506], [4.115, 8.226, 23.932], [7.781, 6.823, 19.948], [2.966, 9.975, 23.506], [6.958, 2.977, 21.925], [6.922, 1.227, 23.878], [4.845, 7.944, 18.197], [0.759, 0.619, 17.168], [7.676, 1.909, 13.295], [9.591, 2.93, 18.82], [2.366, 4.614, 16.515], [5.802, 7.766, 16.137], [4.528, 8.809, 13.913], [5.731, 1.416, 20.304], [9.932, 9.211, 15.331], [1.572, 9.888, 18.264], [9.831, 6.402, 13.817], [8.778, 2.276, 15.731], [9.579, 6.686, 18.846], [0.972, 9.861, 15.896], [1.024, 7.121, 17.426], [8.905, 6.963, 12.482], [1.838, 8.627, 16.933], [7.128, 2.809, 18.176], [8.704, 3.092, 17.25], [4.331, 7.611, 15.107], [10.537, 5.192, 15.279], [2.707, 3.945, 13.948], [1.885, 5.177, 14.77], [6.661, 5.359, 14.478]]}, "run_times": ["melt and quench of 2 cells with the learned potential PET-MAD, 64 runs (167 atoms): 2,477 to 5,431 s each on 4 vCPUs (AMD EPYC, Intel Xeon).", "r²SCAN relaxation, 128 runs (167 atoms): 90 to 1,024 s each on 16 vCPUs (AMD EPYC, Intel Xeon).", "HSE06 single point, 4 runs (167 atoms): 403 to 511 s each on 16 vCPUs (AMD EPYC)."]}